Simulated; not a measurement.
{"formula": "BaMnS2", "space_group": "Pnma", "property": "orbital make-up of the electronic states", "method": {"name": "r²SCAN+rVV10, with Löwdin's projections of the states", "program": "our DFT code", "known_error": "In our tests on 61 crystals, our DFT code and VASP agreed within 0.05 eV on a centre and 1 point on a share nine times in ten, but another choice of orbitals often changes a share by 10 to 60% of itself, and typically moves a centre by 0.1 eV, or by 0.3 for an early metal's d and 0.7 for a metal's p."}, "notes": ["Our DFT code projects the states on free atoms' orbitals, made orthogonal by Löwdin's method, and our own script averages over energy, so counts and shares are approximate.", "A shell's centre is the mean energy of the middle 80% of its filled states, over all its element's atoms, and its marks are the means around their 10% and 90% points. Its count includes its share of the bonds, so a formally empty shell has one too.", "Energies are from the valence-band top, and states are counted down to −12 eV, or −17 for Ba 5p and S 3p. A shell may have gaps between its marks, so its centre is a mean and needn't be a level. Weight in a distant band can pull a mark far out, and the centre too.", "The shares of the highest filled and the lowest empty state are means over any states that are degenerate with them. Those within 0.3 eV can differ, since a flatter band nearby can outweigh that state.", "The rest of the states lies in shells that aren't named, such as most elements' outer s, or in no orbital, as between the atoms. Most metals' empty p shells aren't projected on, so their neighbours' counts and shares take in part of that weight.", "The empty d shell of Ba is projected on for the shares, and not for the counts.", "The d shell of Ba is wide enough to take in part of the neighbours' states, so its weight in the filled states can be too high.", "These states are calculated without spin–orbit coupling, which would split Ba 5p.", "The remaining notes are on the crystal's structure and ground state.", "Without a U, the gap in r²SCAN+rVV10 of a compound with moments on an open d shell can be several times too narrow.", "r²SCAN+rVV10 can choose the wrong magnetic order, or give one to a crystal that really has none."], "structure": {"cell": {"a": 6.96, "b": 4.102, "c": 13.968}, "sites": [["Ba", "4c", 0.2487, 0.25, 0.1261], ["Mn", "4c", 0.2506, 0.25, 0.8626], ["S", "4c", 0.001, 0.25, 0.7497], ["S", "4c", 0.2502, 0.25, 0.451]], "relaxed_in": "r²SCAN+rVV10", "starting_structure": "a calculated one from the Materials Project"}, "values": {"filled_shells": {"Ba 5p": {"electrons_per_atom": 6.0, "centre_eV": -12.29, "lower_mark_eV": -13.2, "upper_mark_eV": -11.3}, "Mn 3d": {"electrons_per_atom": 5.4, "centre_eV": -2.13, "lower_mark_eV": -3.6, "upper_mark_eV": -0.4}, "S 3p": {"electrons_per_atom": 5.3, "centre_eV": -2.24, "lower_mark_eV": -4.0, "upper_mark_eV": -0.5}}, "shares_within_0.3_eV_of_the_valence_band_top_percent": {"S 3p": 53, "Mn 3d": 40, "Ba 5d": 3, "the rest": 4}, "shares_within_0.3_eV_of_the_conduction_band_bottom_percent": {"Ba 5d": 60, "Mn 3d": 27, "S 3p": 3, "the rest": 10}, "shares_of_the_highest_filled_state_percent": {"S 3p": 60, "Mn 3d": 36, "Ba 5d": 1, "the rest": 3}, "shares_of_the_lowest_empty_state_percent": {"Ba 5d": 68, "Mn 3d": 21, "S 3p": 1, "the rest": 10}}, "ground_state": {"method": "r²SCAN+rVV10", "program": "our DFT code", "energy_above_hull_meV_per_atom": 0, "magnetic_order": "antiferromagnetic"}, "notes_on_the_results": {"notes": ["The highest energy at which Ba 5p holds most of the states is −12.05 eV, with no empty range between that and the next filled states.", "The remaining notes are on the crystal's structure and ground state.", "The crystal's structure is within 0.1 Å of space group Cmcm."]}, "run_times": {"this_property": ["Our DFT code, r²SCAN+rVV10 single point with density of states, 2 runs (32 atoms, 36 k-points, 224-point k-mesh for the density of states, spin-polarised): 3.6 to 4.7 min each on 16 vCPUs (AMD EPYC).", "Of these, the runs added for the analysis of the shells used 57 vCPU-minutes.", "Of these, the runs added for the analysis of the band edges used 75 vCPU-minutes."]}}